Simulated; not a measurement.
{"fragment": "Cl", "formula": "Cl", "covered_by": "Si*, 24 in the cell, or 17.7 a nm²", "face": "Mo₃Si(110)", "about": "Part of a network of reactions for the thermal atomic layer deposition of Mo3Si on itself. The slab was cut from the crystal at rev-vdW-DF2's lattice (a = 4.891 Å), and is 6.7 Å thick, with its lowest 44% of atoms held and Si outermost. In rev-vdW-DF2 it had the lowest surface energy of 15 endings of 5 low-index faces that aren't polar, each in its smallest cell, at chemical potentials midway between those of the film's equilibria with its two neighbouring solids. In rev-vdW-DF2's tests of this slab with Cl, CO and an adatom, a finer k-mesh than the energies' moved an energy of adsorption by up to 0.008 eV (0.5%), a wider cell (where the site was the same) by 0.005 eV (0.3%), and more held layers by 0.05 eV (3.1%), where the percentages are of those energies' mean size.", "method": "Plane-wave PAW DFT in our DFT code. rev-vdW-DF2 made the structures and vibrations, from starts that learned potentials proposed, and r²SCAN+rVV10, optB88-vdW and RPBE are single points on those structures. optB88-vdW is close kin to rev-vdW-DF2, so their agreement shows little. RPBE has no dispersion, so it binds large fragments too weakly, to the slab and to each other. A star marks what is adsorbed. Energies are electronic, with no zero-point energy unless they say so. PET-MAD ran with D3 dispersion. The slab is Mo48Si24, with its lowest 32 atoms held, in a cell of 1.35 nm² by 25 Å, with a dipole correction. Its k-mesh is 2×2 shifted for structures and 3×3 shifted for energies, which are extrapolated from a Gaussian smearing of 0.2 eV. Each energy had a search for lower electronic states. rev-vdW-DF2's also tested for a magnet, and the other methods have spin only where it found one. In a bond or a structure the slab's atoms are marked (s) and the layer's (l), and z is from the slab's highest atom under the layer alone. Atoms count as bonded within 1.22 times the sum of their covalent radii plus 0.1 Å, and hollows of different stacking aren't told apart. Wavenumbers are with the slab held still, so by the reduced mass the stretch of a bond to one of its atoms is too low, by up to about half where that atom is much the lighter. The layer is held still too, so the stretch of a heavy atom's bond to one of its light atoms can be several times too low. The layer serves as the surface. Its atoms stay near their places in the lowest arrangement found in which all touch the slab, and none of the slab's moves by over about 1.8 Å. Each energy is taken against that layer alone. Whatever the equation names is added to the whole layer. Whether such a layer would form, or last at a process's temperature, isn't tested here.", "the_layer_alone_in_rev-vdW-DF2": {"copies_by_their_bonds": {"Si to 1 Si": 7, "Si to 3 Mo and 2 Si": 5, "Si to 2 Mo and 2 Si": 4, "Si to 1 Mo": 3, "Si to 2 Mo and 1 Si": 2, "Si to 3 Mo and 1 Si": 2, "Si to 3 Mo and 3 Si": 1}, "contacts_of_bonding_length_between_copies": {"Si–Si": 40}}, "known_errors": ["Against 9 binding energies of H, O and small molecules on Ru, Rh and Ir, derived from measurements, the mean absolute error was 0.33 eV (29% of the mean size) in rev-vdW-DF2, 0.49 (43%) in r²SCAN+rVV10, 0.33 (29%) in optB88-vdW and 0.29 (25%) in RPBE. In rev-vdW-DF2, all of them were too strong. RPBE's error is mostly that of NH₃ and two alkanes, which it binds too weakly or not at all. In rev-vdW-DF2, 7 differences between them of over 0.2 eV (0.61 on average) were 25% off, and 100% had the right sign. So rev-vdW-DF2 missed our pass mark (0.2 eV and 25%, with differences under 50% off and 85% right in sign). Trends between faces are barely tested. No measured case had a halogen, a precursor or a large ligand, or was on Mo or a compound.", "That check is of clean faces. Among spectators only two values were checked, water's binding among O on Ru and CO's barrier to burning among O on Rh (with 0.44 of a layer, against the measured 0.5), and the mean absolute error was 0.18 eV (20% of the mean size) in rev-vdW-DF2, 0.33 (37%) in r²SCAN+rVV10, 0.18 (21%) in optB88-vdW and 0.27 (30%) in RPBE. These are too few for a pass.", "A lower arrangement may exist. A fragment that is no step's reactant has seldom had such a start.", "Of 161 random states and tops on covered faces, a search twice as long from another seed found one lower by over 0.1 eV for 29 (18%), by 1.12 eV at most, and only a higher one for 25. It found one for 1 of the 2 that had none.", "In 14 random cases with no spin in the narrower cells, VASP's r²SCAN+rVV10 gave the saddles' heights over their two ends within 0.008 eV of this program's on average (1.0% of their mean size), and 0.04 eV at worst."], "search": "The learned potential PET-MAD relaxed 32 starts. Another learned potential relaxed the lowest again, with more starts. DFT relaxed 3 of the proposed structures.", "reaction": "Cl(g) → Cl*", "its_energy_eV": {"covered": {"rev-vdW-DF2": -3.58, "r²SCAN+rVV10": -3.64, "optB88-vdW": -3.52, "RPBE": -3.27, "range": "0.37 eV, 11% of their mean size (0.12 eV without RPBE)", "signs": "agree"}, "clean": {"rev-vdW-DF2": -3.34, "r²SCAN+rVV10": -3.35, "optB88-vdW": -3.31, "RPBE": -2.87}}, "rise_from_the_clean_face_eV": {"rev-vdW-DF2": -0.24, "r²SCAN+rVV10": -0.29, "optB88-vdW": -0.2, "RPBE": -0.4, "range": "0.20 eV, 71% of their mean size (0.09 eV without RPBE)", "signs": "agree"}, "in_rev-vdW-DF2": {"bonded": "Cl to 1 Si", "bonded_on_the_clean_face": "Cl to 1 Mo and 1 Si", "bonds_to_the_slab_Å": {"Cl1–Si(l)": [2.12]}, "bader_charge_e": -0.73, "work_function_eV": {"the_layer_alone": 4.65, "with_it": 4.96}, "structure_Å": "Cl1 0.00 0.00 4.73; Si(l) 0.26 0.42 2.67"}, "run_times": ["a search for a fragment's layers with the learned potential PET-MAD (104 atoms): 2,033 s on 16 vCPUs (AMD EPYC).", "anneals by molecular dynamics, and relaxations with a learned potential, and not DFT (96 atoms): 96 s on one shared H100.", "relaxations with a learned potential, and not DFT, 2 runs (96 to 97 atoms): 3 to 6 s each on one shared H100.", "rev-vdW-DF2 relaxation of a slab in our DFT code, 8 runs (96 to 97 atoms): 99 to 278 s each on 16 vCPUs (AMD EPYC, Intel Xeon).", "rev-vdW-DF2 single point on a slab in our DFT code, with a search for lower electronic states, 4 runs (96 to 97 atoms): 51 to 782 s each on 16 vCPUs (AMD EPYC, Intel Xeon).", "a search for a fragment's poses with the learned potential PET-MAD (97 atoms): 118 s on 16 vCPUs (Intel Xeon).", "r²SCAN+rVV10 single point on a slab in our DFT code, with a search for lower electronic states, 2 runs (96 to 97 atoms): 280 to 421 s each on 16 vCPUs (AMD EPYC, Intel Xeon).", "optB88-vdW single point on a slab in our DFT code, with a search for lower electronic states, 2 runs (96 to 97 atoms): 61 to 88 s each on 16 vCPUs (AMD EPYC).", "RPBE single point on a slab in our DFT code, with a search for lower electronic states, 2 runs (96 to 97 atoms): 53 to 63 s each on 16 vCPUs (AMD EPYC, Intel Xeon).", "rev-vdW-DF2 force constants of an adsorbate by finite differences in our DFT code (97 atoms): 281 s on 16 vCPUs (Intel Xeon)."]}